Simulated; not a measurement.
{"guest": "Ga", "face": "δ-Ni₂Si(100)", "about": "Ga in place of Ni, from the face inwards. That bears on whether it gathers at the face of a growing film of Ni2Si, or is buried in it. The face was cut from the crystal with a = 5.02, b = 3.71, c = 7.04 Å, with Ni outermost.", "method": "Plane-wave PAW DFT in VASP 6.6.1, with its usual datasets at 450 eV. rev-vdW-DF2 made the structures, from the proposals of the learned potential PET-MAD. RPBE, BEEF-vdW and r²SCAN+rVV10 are single points on those, with all lengths scaled to each one's own lattice. The face is an ideal one, in a small cell with no other defect, and energies are electronic unless they say otherwise. The slab is Ni40Si20, 11.9 Å thick with its lowest 24 atoms held, in a cell of 0.52 nm² by 25.6 Å. Its k-mesh is 3×3 for structures and 4×5 shifted for energies, which are extrapolated from a Gaussian smearing of 0.2 eV, and have a dipole correction. The slab's runs have no spin, and each state was tested for a magnet from one start in rev-vdW-DF2. As the clean slab relaxed, an atom moved by 0.44 Å from the ideal cut. Against rev-vdW-DF2's, lengths are +1.2% in RPBE, +0.7% in BEEF-vdW, -0.9% in r²SCAN+rVV10. The guest is counted from GaH3 less 3/2 H2, in the gas, and the atom that it replaces from ferromagnetic solid Ni, which needn't be in equilibrium with this compound.", "search": "One Ni atom was replaced in each of 4 of its planes, which belong to 2 unlike sublattices. Energies are compared within each. At each site, PET-MAD relaxed 32 starts up to 1.5 Å off the site, and DFT the lowest one or two that stayed within 2.4 Å of it and left the other atoms on theirs. Any structure in which whole planes of the film had slid was set aside, even if lower, since these values are for the unfaulted film. The guest may be lower between the atoms, on top of the face, or where a neighbour has filled the site, none of which is sought here, and nor is any barrier.", "known_errors": ["Our check against measurements, mostly quoted ones, had only lone atoms in pure metals, with no halogen and only two on a lattice site. It added the interstitials' zero-point energies. For the deepest H's energy against the enthalpy of solution in the bulk, in 14 cases (H), rev-vdW-DF2 was off by a mean 0.11 eV (24% of their mean size), and by 21% in the changes between them, which met our mark. The first figure is 42% in RPBE, 52% in BEEF-vdW and 23% in r²SCAN+rVV10. For the face's state against the deepest, beside the enthalpy of segregation, in 15 cases (C, S, Si and H), rev-vdW-DF2 was off by a mean 0.29 eV (23% of their mean size), and by 56% in the changes between them, which missed our mark. The first figure is 25% in RPBE, 25% in BEEF-vdW and 30% in r²SCAN+rVV10. Those on a lattice site were off by 0.70 eV (50%) and 0.75 eV (79%), against measurements that we had marked beforehand as weak.", "In random samples, the differences between a case's states and tops moved by a mean 0.01 eV (1% of their mean size) and at most 0.10 eV, in 174 cases, with two more k-points each way in rev-vdW-DF2. Lone atoms' formation energies then moved by a mean 0.01 eV (1% of their mean size) and at most 0.14 eV, in 171 cases. The Bader charges' grid wasn't tested.", "Our DFT code, a second code with its own datasets, differed on the energies between states and tops by a mean 0.02 eV (1% of their mean size) and at most 0.14 eV, in 122 cases, and in r²SCAN+rVV10 by a mean 0.02 eV (1% of their mean size) and at most 0.15 eV, in 122 cases. It didn't repeat the formation energies.", "On lattice sites, a larger slab moved those differences in rev-vdW-DF2 by a mean 0.11 eV (13% of their mean size) and at most 0.53 eV, in 18 cases, and the formation energies by a mean 0.09 eV (5% of their mean size) and at most 0.59 eV, in 20 cases.", "Between the atoms, a larger slab moved those differences in rev-vdW-DF2 by a mean 0.08 eV (4% of their mean size) and at most 0.37 eV, in 9 cases, and the formation energies by a mean 0.05 eV (4% of their mean size) and at most 0.20 eV, in 9 cases.", "With three times the starts, on the same potential, 1 of 119 states and 1 of 15 tops were new or over 0.05 eV lower."], "sites": [{"site_under_the_outermost_atoms_Å": 0.0, "sublattice": "A", "the_guest_lies": "in the site", "formation_energy_eV": {"rev-vdW-DF2": -1.75, "RPBE": -1.34, "BEEF-vdW": -1.62, "r²SCAN+rVV10": -1.82, "range": "0.48 eV, 29% of their mean size", "signs": "agree"}, "energy_over_that_at_4.4_Å_eV": {"rev-vdW-DF2": -1.69, "RPBE": -1.59, "BEEF-vdW": -1.71, "r²SCAN+rVV10": -1.7, "range": "0.12 eV, 7% of their mean size", "signs": "agree"}, "in_rev-vdW-DF2": {"move_off_the_site_Å": 0.48, "height_over_the_clean_face's_outermost_atoms_Å": 0.47, "nearest_neighbours_Å": {"Si": [2.58, 2.63, 2.63], "Ni": [2.63, 2.73, 2.74, 2.88]}, "bader_charge_e": 0.25, "largest_move_of_a_film_atom_Å": 0.3, "it_and_its_neighbours_Å": "Ga 0.00 0.00 0.47; Si -2.04 -1.07 -0.68; Si 1.96 -1.10 -0.89; Si 0.19 2.24 -0.88; Ni 2.14 1.13 -0.57; Ni -0.08 -2.09 -1.30; Ni -1.77 1.12 -1.30; Ni 0.52 0.28 -2.35"}}, {"site_under_the_outermost_atoms_Å": 0.7, "sublattice": "B", "the_guest_lies": "beside or over the vacancy, rather than in it", "formation_energy_eV": {"rev-vdW-DF2": -1.53, "RPBE": -1.13, "BEEF-vdW": -1.39, "r²SCAN+rVV10": -1.54, "range": "0.41 eV, 29% of their mean size", "signs": "agree"}, "energy_over_that_at_3.8_Å_eV": {"rev-vdW-DF2": -1.19, "RPBE": -1.28, "BEEF-vdW": -1.38, "r²SCAN+rVV10": -1.14, "range": "0.24 eV, 19% of their mean size", "signs": "agree"}, "in_rev-vdW-DF2": {"move_off_the_site_Å": 1.15, "height_over_the_clean_face's_outermost_atoms_Å": 0.47, "nearest_neighbours_Å": {"Ni": [2.47], "Si": [2.48, 2.64, 2.64]}, "bader_charge_e": 0.25, "largest_move_of_a_film_atom_Å": 0.22, "it_and_its_neighbours_Å": "Ga 0.00 0.00 0.47; Ni -2.14 -1.13 0.01; Si 2.00 1.06 -0.55; Si -0.32 -2.28 -0.82; Si -2.07 1.02 -0.81"}}, {"site_under_the_outermost_atoms_Å": 3.8, "sublattice": "B", "the_guest_lies": "beside or over the vacancy, rather than in it", "formation_energy_eV": {"rev-vdW-DF2": -0.34, "RPBE": 0.15, "BEEF-vdW": -0.01, "r²SCAN+rVV10": -0.4, "range": "0.55 eV, 244% of their mean size", "signs": "differ"}, "in_rev-vdW-DF2": {"move_off_the_site_Å": 2.0, "height_over_the_clean_face's_outermost_atoms_Å": -1.8, "nearest_neighbours_Å": {"Ni": [2.33, 2.33, 2.4, 2.43, 2.43, 2.45, 2.81, 2.82], "Si": [2.49, 2.63, 2.73, 2.73]}, "bader_charge_e": 0.34, "largest_move_of_a_film_atom_Å": 1.3, "it_and_its_neighbours_Å": "Ga 0.00 0.00 -1.80; Ni 0.40 -2.22 -2.40; Ni -1.61 1.58 -2.40; Ni 2.12 1.12 -1.94; Ni 0.22 2.06 -0.55; Ni 1.83 -0.98 -0.54; Ni -2.13 -1.12 -1.38; Si 0.00 0.00 0.69; Si -1.69 -0.89 -3.62; Si 2.19 -0.92 -3.15; Si 0.48 2.33 -3.15; Ni -0.34 -2.15 -0.02; Ni -1.97 0.93 -0.02"}}, {"site_under_the_outermost_atoms_Å": 4.4, "sublattice": "A", "the_guest_lies": "in the site", "formation_energy_eV": {"rev-vdW-DF2": -0.07, "RPBE": 0.24, "BEEF-vdW": 0.09, "r²SCAN+rVV10": -0.12, "range": "0.36 eV, 277% of their mean size", "signs": "differ"}, "in_rev-vdW-DF2": {"move_off_the_site_Å": 0.26, "height_over_the_clean_face's_outermost_atoms_Å": -4.31, "nearest_neighbours_Å": {"Ni": [2.43, 2.48, 2.48, 2.54, 2.54, 2.57, 2.58, 2.85], "Si": [2.55, 2.55, 2.67, 2.67, 2.72]}, "bader_charge_e": 0.4, "largest_move_of_a_film_atom_Å": 0.28, "it_and_its_neighbours_Å": "Ga 0.00 0.00 -4.31; Ni -2.09 -1.10 -3.71; Ni 0.15 2.10 -3.00; Ni 1.82 -1.07 -3.00; Ni -2.11 0.99 -5.33; Ni -0.38 -2.30 -5.33; Si 1.68 -1.30 -5.72; Si -0.13 2.12 -5.72; Ni -0.42 -0.22 -1.78; Ni -0.37 -0.20 -6.85; Si -0.21 -2.27 -2.92; Si -1.99 1.11 -2.92; Si 2.27 1.20 -3.39; Ni 1.83 0.97 -6.27"}}], "doubts": ["Some of these results are doubtful; see the notes after them."], "notes_on_the_results": {"doubts": ["The clean slab may be a magnet, as its test with spin gave no usable energy.", "The state at 3.8 Å has one of the film's atoms 1.3 Å off its site, so its energy includes that rearrangement."]}, "run_times": ["rev-vdW-DF2 single points on a crystal at several volumes in VASP, 2 runs (1 to 12 atoms): 356 to 1,033 s each on 16 vCPUs (AMD EPYC).", "RPBE single points on a crystal at several volumes in VASP, 2 runs (1 to 12 atoms): 41 to 621 s each on 16 vCPUs (AMD EPYC).", "BEEF-vdW single points on a crystal at several volumes in VASP, 2 runs (1 to 12 atoms): 380 to 1,097 s each on 16 vCPUs (AMD EPYC).", "r²SCAN+rVV10 single points on a crystal at several volumes in VASP, 2 runs (1 to 12 atoms): 106 to 1,146 s each on 16 vCPUs (AMD EPYC).", "a search with the learned potential PET-MAD, 5 runs (60 atoms): 52 to 71 s each on 16 vCPUs (AMD EPYC, Intel Xeon).", "rev-vdW-DF2 relaxation of a slab in VASP, with the learned potential PET-MAD choosing the steps, 7 runs (60 atoms): 646 to 1,378 s each on 16 vCPUs (AMD EPYC, Intel Xeon).", "rev-vdW-DF2 single point on a slab in VASP, with Bader's charges by critic2, 5 runs (60 atoms): 460 to 775 s each on 16 vCPUs (AMD EPYC, Intel Xeon).", "RPBE, BEEF-vdW and r²SCAN+rVV10 single points on a slab in VASP, 5 runs (60 atoms): 2,810 to 7,088 s each on 16 vCPUs (AMD EPYC, Intel Xeon).", "rev-vdW-DF2 test for spin in VASP, 5 runs (60 atoms): 4,312 to 5,848 s each on 16 vCPUs (AMD EPYC, Intel Xeon).", "rev-vdW-DF2 relaxation of a molecule, and its single points in four functionals, in VASP, 2 runs (2 to 4 atoms): 132 to 321 s each on 16 vCPUs (AMD EPYC)."]}